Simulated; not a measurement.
{"formula": "Zn2GeAs4", "space_group": "Pnma", "property": "orbital make-up of the electronic states", "method": {"name": "r²SCAN, with Löwdin's projections of the states", "program": "our DFT code", "known_error": "In our tests on 61 crystals, our DFT code and VASP agreed within 0.05 eV on a centre and 1 point on a share nine times in ten, but another choice of orbitals often changes a share by 10 to 60% of itself, and typically moves a centre by 0.1 eV, or by 0.3 for an early metal's d and 0.7 for a metal's p."}, "notes": ["Our DFT code projects the states on free atoms' orbitals, made orthogonal by Löwdin's method, and our own script averages over energy, so counts and shares are approximate.", "A shell's centre is the mean energy of the middle 80% of its filled states, over all its element's atoms, and its marks are the means around their 10% and 90% points. Its count includes its share of the bonds, so a formally empty shell has one too.", "In our tests against measurement (in arXiv:1505.05245 and arXiv:2007.11150), r²SCAN put the d states of Zn and Cd 1.6 to 3.2 eV too high.", "Energies are from the valence-band top, and states are counted down to −17 eV. A shell may have gaps between its marks, so its centre is a mean and needn't be a level. Weight in a distant band can pull a mark far out, and the centre too.", "The shares of the highest filled and the lowest empty state are means over any states that are degenerate with them. Those within 0.3 eV can differ, since a flatter band nearby can outweigh that state.", "The rest of the states lies in shells that aren't named, such as most elements' outer s, or in no orbital, as between the atoms. Most metals' empty p shells aren't projected on, so their neighbours' counts and shares take in part of that weight."], "values": {"filled_shells": {"Zn 3d": {"electrons_per_atom": 10.0, "centre_eV": -7.34, "lower_mark_eV": -7.6, "upper_mark_eV": -7.0}, "Ge 4s": {"electrons_per_atom": 1.4, "centre_eV": -9.41, "lower_mark_eV": -13.4, "upper_mark_eV": -5.5}, "Ge 4p": {"electrons_per_atom": 2.5, "centre_eV": null, "lower_mark_eV": null, "upper_mark_eV": -1.7}, "As 4s": {"electrons_per_atom": 1.7, "centre_eV": -11.0, "lower_mark_eV": -13.6, "upper_mark_eV": -5.0}, "As 4p": {"electrons_per_atom": 3.8, "centre_eV": -3.35, "lower_mark_eV": -7.5, "upper_mark_eV": -1.1}}, "shares_within_0.3_eV_of_the_valence_band_top_percent": {"As 4p": 81, "Ge 4p": 5, "Zn 3d": 3, "As 4s": 2, "Ge 4s": 1, "the rest": 8}, "shares_within_0.3_eV_of_the_conduction_band_bottom_percent": {"As 4p": 46, "Ge 4s": 14, "As 4s": 12, "Ge 4p": 8, "Zn 3d": 1, "the rest": 20}, "shares_of_the_highest_filled_state_percent": {"As 4p": 83, "Zn 3d": 4, "As 4s": 1, "Ge 4p": 1, "the rest": 11}, "shares_of_the_lowest_empty_state_percent": {"As 4p": 48, "Ge 4s": 19, "As 4s": 11, "Ge 4p": 5, "the rest": 17}}, "structure": {"cell": {"a": 6.918, "b": 7.42, "c": 11.838}, "sites": [["Zn", "8d", 0.0913, 0.012, 0.1257], ["Ge", "4c", 0.4172, 0.25, 0.9149], ["As", "4c", 0.0761, 0.25, 0.9711], ["As", "4c", 0.1104, 0.25, 0.4124], ["As", "8d", 0.0613, 0.5079, 0.6844]], "relaxed_in": "r²SCAN", "starting_structure": "a guess, made by putting other elements into another crystal's structure, and relaxing or resizing it with learned potentials"}, "ground_state": {"method": "r²SCAN", "program": "our DFT code", "energy_above_hull_meV_per_atom": 59, "magnetic_order": "none"}, "notes_on_the_results": {"notes": ["Part of Ge 4p lies far down, among the s bands, which pull its lower mark down to −11.9 eV, and can pull its centre too, which comes out at −4.84 eV, so neither is given as a value.", "The remaining notes are on the crystal's structure and ground state.", "At its size, the gap in r²SCAN is typically 20 to 40% too narrow, by our tests, and can be under half the real one."]}, "run_times": {"this_property": ["Our DFT code, r²SCAN single point with density of states (28 atoms, 60 k-points, 320-point k-mesh for the density of states): 86 s on 16 vCPUs (AMD EPYC)."]}}